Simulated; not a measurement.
{"fragment": "SiHCl2", "formula": "SiHCl2", "covered_by": "N(CH3)2*, 6 in the cell, or 3.9 a nm²", "face": "TaSi₂(10-12)", "about": "Part of a network of reactions for the thermal atomic layer deposition of TaSi2 on itself. The slab was cut from the crystal at rev-vdW-DF2's lattice (a = 4.800, c = 6.586 Å), and is 7.6 Å thick, with its lowest 52% of atoms held and Si outermost. In rev-vdW-DF2 it had the lowest surface energy of 24 endings of 6 low-index faces that aren't polar, each in its smallest cell, at chemical potentials midway between those of the film's equilibria with its two neighbouring solids. In rev-vdW-DF2's tests of this slab with Cl, CO and an adatom, a finer k-mesh than the energies' moved an energy of adsorption by up to 0.009 eV (0.6%), a wider cell (where the site was the same) by 0.01 eV (0.7%), and more held layers by 0.06 eV (3.8%), where the percentages are of those energies' mean size.", "method": "Plane-wave PAW DFT in our DFT code. rev-vdW-DF2 made the structures and vibrations, from starts that learned potentials proposed, and r²SCAN+rVV10, optB88-vdW and RPBE are single points on those structures. optB88-vdW is close kin to rev-vdW-DF2, so their agreement shows little. RPBE has no dispersion, so it binds large fragments too weakly, to the slab and to each other. A star marks what is adsorbed. Energies are electronic, with no zero-point energy unless they say so. PET-MAD ran with D3 dispersion. The slab is Ta27Si60, with its lowest 45 atoms held, in a cell of 1.53 nm² by 25 Å, with a dipole correction. Its k-mesh is 2×2 shifted for structures and 3×3 shifted for energies, which are extrapolated from a Gaussian smearing of 0.2 eV. Each energy had a search for lower electronic states. rev-vdW-DF2's also tested for a magnet, and the other methods have spin only where it found one. In a bond or a structure the slab's atoms are marked (s) and the layer's (l), and z is from the slab's highest atom under the layer alone. Atoms count as bonded within 1.22 times the sum of their covalent radii plus 0.1 Å, and hollows of different stacking aren't told apart. Wavenumbers are with the slab held still, so by the reduced mass the stretch of a bond to one of its atoms is too low, by up to about half where that atom is much the lighter. The layer is held still too, so the stretch of a heavy atom's bond to one of its light atoms can be several times too low. The layer's copies are spectators, and whatever the equation names is added to them. Every structure has that same count, which stay whole on the slab but are arranged anew, and its energy is taken against the layer alone, as its own search arranged it, which needn't be the lowest way. What is added can squeeze the spectators into the rest of a small cell, which can cost more than on a wide face at this coverage. Only a metal atom that is added, bare or in a complex, may bond to spectators, and not if one of its ligands is their like. Any other bond to one counts as another species, and so as another step. Whether such a layer would form, or last at a process's temperature, isn't tested here.", "the_layer_alone_in_rev-vdW-DF2": {"copies_by_their_bonds": {"N to 1 Si and 1 Ta": 3, "N to 1 Si": 3}}, "known_errors": ["Against 9 binding energies of H, O and small molecules on Ru, Rh and Ir, derived from measurements, the mean absolute error was 0.33 eV (29% of the mean size) in rev-vdW-DF2, 0.49 (43%) in r²SCAN+rVV10, 0.33 (29%) in optB88-vdW and 0.29 (25%) in RPBE. In rev-vdW-DF2, all of them were too strong. RPBE's error is mostly that of NH₃ and two alkanes, which it binds too weakly or not at all. In rev-vdW-DF2, 7 differences between them of over 0.2 eV (0.61 on average) were 25% off, and 100% had the right sign. So rev-vdW-DF2 missed our pass mark (0.2 eV and 25%, with differences under 50% off and 85% right in sign). Trends between faces are barely tested. No measured case had a halogen, a precursor or a large ligand, or was on Mo or a compound.", "That check is of clean faces. Among spectators only two values were checked, water's binding among O on Ru and CO's barrier to burning among O on Rh (with 0.44 of a layer, against the measured 0.5), and the mean absolute error was 0.18 eV (20% of the mean size) in rev-vdW-DF2, 0.33 (37%) in r²SCAN+rVV10, 0.18 (21%) in optB88-vdW and 0.27 (30%) in RPBE. These are too few for a pass.", "A lower arrangement may exist. A fragment that is no step's reactant has seldom had such a start.", "Of 161 random states and tops on covered faces, a search twice as long from another seed found one lower by over 0.1 eV for 29 (18%), by 1.12 eV at most, and only a higher one for 25. It found one for 1 of the 2 that had none.", "In 14 random cases with no spin in the narrower cells, VASP's r²SCAN+rVV10 gave the saddles' heights over their two ends within 0.008 eV of this program's on average (1.0% of their mean size), and 0.04 eV at worst."], "search": "The learned potential PET-MAD relaxed 62 starts, and then 32 changes to the lowest. Some were set aside, as one of the slab's atoms left its site (5 starts); it broke up (5 starts); it bonded to a spectator (1 start). Another learned potential relaxed the lowest again. DFT relaxed 5 of the proposed structures.", "reaction": "2 HCl(g) + SiH4(g) → SiHCl2* + 2.5 H2(g)", "its_energy_eV": {"covered": {"rev-vdW-DF2": -1.73, "r²SCAN+rVV10": -1.79, "optB88-vdW": -1.81, "RPBE": -0.02, "range": "1.79 eV, 134% of their mean size (0.08 eV without RPBE)", "signs": "too near zero to tell"}, "clean": {"rev-vdW-DF2": -2.46, "r²SCAN+rVV10": -2.57, "optB88-vdW": -2.48, "RPBE": -1.51}}, "rise_from_the_clean_face_eV": {"rev-vdW-DF2": 0.73, "r²SCAN+rVV10": 0.78, "optB88-vdW": 0.67, "RPBE": 1.49, "range": "0.82 eV, 89% of their mean size (0.11 eV without RPBE)", "signs": "agree"}, "in_rev-vdW-DF2": {"bonded": "Si to 1 Si and 1 Ta", "bonded_on_the_clean_face": "Si to 1 Si and 1 Ta; H to 1 Ta", "bonds_to_the_slab_Å": {"Si2–Ta(s)": [2.62], "Si2–Si(s)": [2.89]}, "own_bonds_Å": {"Cl1–Si2": 2.15, "Si2–H3": 1.5, "Si2–Cl4": 2.17}, "bader_charge_e": -0.59, "bader_charges_e": {"Cl1": -0.74, "Si2": 1.56, "H3": -0.65, "Cl4": -0.75}, "work_function_eV": {"the_layer_alone": 3.4, "with_it": 3.92}, "wavenumbers_cm-1": "59 90 107 123 132 206 267 404 430 782 873 2110", "to_the_nearest_spectators_Å": ["Cl1–H(l) 2.49", "Cl4–H(l) 2.63", "Cl1–H(l) 2.84"], "structure_Å": "Cl1 0.00 0.00 2.09; Si2 -0.13 -1.96 1.23; H3 -1.50 -2.24 1.78; Cl4 0.95 -3.05 2.75; Ta(s) 0.40 -2.25 -1.32; Si(s) -1.97 -3.26 -0.60; H(l) -0.09 2.30 3.02; H(l) 2.75 -1.14 2.60; H(l) -2.59 -0.65 3.05"}, "doubts": ["Some of these results are doubtful; see the notes after them."], "notes_on_the_results": {"doubts": ["In rev-vdW-DF2 1 of 5 starts of SiHCl2* on the clean face didn't stay as they were. The lowest of those became SiCl* + Cl* + H*, 0.55 eV below the given state, which may be short-lived."]}, "run_times": ["a search for a fragment's layers with the learned potential PET-MAD (195 atoms): 5,855 s on 16 vCPUs (Intel Xeon).", "anneals by molecular dynamics, and relaxations with a learned potential, and not DFT (141 atoms): 106 s on one shared H100.", "relaxations with a learned potential, and not DFT, 2 runs (141 to 145 atoms): 1 to 2 s each on one shared H100.", "rev-vdW-DF2 relaxation of a slab in our DFT code, 10 runs (141 to 145 atoms): 153 to 1,036 s each on 16 vCPUs (AMD EPYC, Intel Xeon).", "rev-vdW-DF2 single point on a slab in our DFT code, with a search for lower electronic states, 3 runs (141 to 145 atoms): 39 to 1,166 s each on 16 vCPUs (AMD EPYC, Intel Xeon).", "a search for a fragment's poses with the learned potential PET-MAD (91 atoms): 529 s on 16 vCPUs (AMD EPYC).", "a search for a fragment's poses among spectators with the learned potential PET-MAD (145 atoms): 860 s on 16 vCPUs (AMD EPYC).", "r²SCAN+rVV10 single point on a slab in our DFT code, with a search for lower electronic states, 2 runs (141 to 145 atoms): 218 to 370 s each on 16 vCPUs (AMD EPYC).", "optB88-vdW single point on a slab in our DFT code, with a search for lower electronic states, 2 runs (141 to 145 atoms): 107 to 279 s each on 16 vCPUs (AMD EPYC, Intel Xeon).", "RPBE single point on a slab in our DFT code, with a search for lower electronic states, 2 runs (141 to 145 atoms): 91 to 116 s each on 16 vCPUs (AMD EPYC).", "rev-vdW-DF2 force constants of an adsorbate by finite differences in our DFT code (145 atoms): 583 s on 16 vCPUs (AMD EPYC)."]}